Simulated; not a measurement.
{"formula": "SrSe4Br6", "space_group": "P-1", "property": "spin–orbit splittings at the band edges", "method": {"name": "r²SCAN with spin–orbit coupling", "program": "dft", "known_error": "In our tests on 11 semiconductors with no atom heavier than tellurium, r²SCAN's split-off energies were typically 5% under the measured ones (in Carrier and Wei, arXiv:cond-mat/0403409), while its gaps are usually too narrow, and its spin splittings have had only one test against measurement (Sakano et al., arXiv:1205.3005)."}, "notes": ["The bands, and so the gap, were made self-consistent with spin–orbit coupling, with no atom moved.", "The crystal has an inversion, which with time reversal keeps every level twofold, so no band's spins are split.", "Coordinates of k are in the reciprocal axes of the conventional cell.", "The remaining notes are on the crystal's structure and ground state.", "The gap of a halide in r²SCAN+rVV10 is typically 25 to 35% too narrow, by our tests."], "caution": "The crystal's structure or ground state is in some doubt; see the notes after the results.", "values": {"r²SCAN_gap_without_the_coupling_eV": 1.77, "r²SCAN_gap_with_the_coupling_eV": 1.75, "valence_top_at": "near k = (0.1, 0.15, 0.27)", "conduction_bottom_at": "near k = (0.33, −0.13, 0.42)", "valence_spin_splitting_meV": 0, "valence_spin_splitting_coefficient_α_eV_Å": 0, "conduction_spin_splitting_meV": 0, "conduction_spin_splitting_coefficient_α_eV_Å": 0}, "structure": {"cell": {"a": 6.532, "b": 7.233, "c": 8.259, "alpha": 80.35, "beta": 63.31, "gamma": 86.07}, "sites": [["Sr", "1a", 0, 0, 0], ["Se", "2i", 0.0944, 0.5468, 0.6539], ["Se", "2i", 0.2251, 0.6182, 0.3144], ["Br", "2i", 0.1156, 0.1456, 0.278], ["Br", "2i", 0.2923, 0.6627, 0.9518], ["Br", "2i", 0.3697, 0.2292, 0.6374]], "relaxed_in": "r²SCAN+rVV10", "starting_structure": "a calculated one from the Alexandria database"}, "ground_state": {"method": "r²SCAN+rVV10", "program": "dft", "energy_above_hull_meV_per_atom": 60, "magnetic_order": "none"}, "notes_on_the_results": {"notes": ["Without the coupling, neither edge is a threefold level that lies clear of the other bands, so no split-off energy is given.", "The remaining notes are on the crystal's structure and ground state.", "The crystal's relaxation moved far from the starting structure."]}, "run_times": {"this_property": ["r²SCAN single point (11 atoms, 36 k-points): 14 s on 4 vCPUs (Intel Xeon).", "r²SCAN single point (11 atoms, 120 k-points): 9 s on 16 vCPUs (Intel Xeon).", "r²SCAN single point with band energies, 3 runs (11 atoms, 36 k-points): from 6 s (bands at 141 k-points) to 7 s (bands at 45 k-points) on 16 vCPUs, summing to 20 s.", "r²SCAN+SOC single point with band energies (11 atoms, 36 k-points, with a search for the band edges over many further k-points): 17 s on 16 vCPUs (Intel Xeon).", "Together these used 13 vCPU-minutes."]}}